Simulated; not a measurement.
{"formula": "Cr4OF11", "space_group": "C2", "property": "band gap and magnetic moments under pressure", "method": {"name": "r²SCAN+U (U = 1 eV on Cr), from cells of slightly less and more volume with the shape and atoms relaxed, at 0 K", "program": "dft", "known_error": "In our tests of r²SCAN on nine mostly stiff crystals without moments, the gap's dE/d ln V was on average 1.0 eV from the measured one and its dE/dP 7 meV per GPa, though a soft crystal's error per GPa can be many times that, and those tests say nothing of a magnet's slopes."}, "notes": ["The remaining notes are on the crystal's structure and ground state.", "In our tests on five chlorides and bromides, the gap in r²SCAN with a U was up to 1.5 eV too narrow. We have tested no fluoride, whose gap may be several eV too narrow.", "r²SCAN+U can choose the wrong magnetic order, or give one to a crystal that really has none."], "caution": "Some of these results are doubtful; see the notes after them.", "structure": {"cell": {"a": 9.2, "b": 4.928, "c": 8.45, "beta": 107.16}, "sites": [["Cr", "4c", 0.1173, 0, 0.8832], ["Cr", "4c", 0.1266, 0.4956, 0.3734], ["O", "2a", 0, 0.1302, 0], ["F", "2b", 0, 0.6261, 0.5], ["F", "4c", 0.0006, 0.1794, 0.3133], ["F", "4c", 0.0011, 0.6799, 0.1815], ["F", "4c", 0.2467, 0.8687, 0.7528], ["F", "4c", 0.2496, 0.3122, 0.5655], ["F", "4c", 0.2498, 0.8099, 0.0656]], "relaxed_in": "r²SCAN+U (U = 1 eV on Cr)", "starting_structure": "a calculated one from the Alexandria database"}, "values": {"gap_slope_with_pressure_meV_per_GPa": -2.4, "gap_slope_with_log_volume_eV": 0.11, "least_direct_gap_slope_with_log_volume_eV": null, "log_moment_slope_with_log_volume": 0.05, "hydrostatic_bulk_modulus_GPa": 45.6}, "ground_state": {"method": "r²SCAN+U", "program": "dft", "energy_above_hull_meV_per_atom": 28, "band_gap_eV": 1.06, "magnetic_order": "ferromagnetic", "kind_of_order_is_decided_in_this_method": false}, "notes_on_the_results": {"notes": ["With 2% less and more volume (steps of 0.02 in ln V), and the shape and atoms relaxed, in the same magnetic order, the pressure changes by +0.98 and −0.85 GPa, which is a bulk modulus of 45.6 GPa. Each 1% of volume changes a by 0.05%, b by 0.49% and c by 0.49%, and the angles too.", "The r²SCAN+U gap changes by −3 meV when squeezed and by +1 meV when stretched, so dE/d ln V is 0.11 eV and dE/dP is −2.4 meV per GPa. The two sides differ, so that slope is rough.", "The least direct gap is given no slope, since the cell folds the bands of a smaller one.", "The integral of the spin density's size, which is 0.76 μB per atom, changes by −0.10% when squeezed and by +0.08% when stretched, so d ln m/d ln V is 0.05. The net moment doesn't change.", "A slope of under 1 eV in the volume is within the method's error, so even its sign is unsure.", "The remaining notes are on the crystal's structure and ground state.", "The magnetic order is undecided, since the runs disagree on how the lowest states rank."]}, "run_times": {"this_property": ["r²SCAN+U relaxation in a fixed cell, 7 runs (16 atoms, 240 k-points, spin-polarised): from 33 s (2 steps) to 80 s (4 steps) on 16 vCPUs, summing to 6.2 min.", "r²SCAN+U single point with band energies, 3 runs (16 atoms, 240 k-points, spin-polarised): from 29 s (bands at 53 k-points) to 31 s (bands at 61 k-points) on 16 vCPUs (AMD EPYC), summing to 90 s.", "Together these used 2.1 vCPU-hours."]}}